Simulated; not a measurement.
{"material": "amorphous In₆₀Mg₂₉Ga₁₁ oxide", "family": "amorphous oxide semiconductors", "design": {"base": "In", "second": "Mg", "second_percent": 29, "third": "Ga", "third_percent": 11, "fourth": null, "fourth_percent": 0}, "nominal_atomic_percent": {"Ga": 4.67, "In": 25.48, "Mg": 12.31, "O": 57.54}, "method": "One cell of this glass, which learned potentials quenched from the melt and DFT then relaxed. One cell's values scatter about the glass's. Springs kept the hot anions from pairing. So fast a quench leaves more disorder than a real glass has, and the composition may really crystallise or unmix. VASP then calculated the cells in r²SCAN+rVV10 at one k-point, without spin. A cell counts as relaxed if no force is over 0.15 eV/Å. A learned potential proposes how the ions follow a strain or a field, and directions in which it slides are pinned. That can leave one cell's modulus a fifth too high. The moduli are Voigt's averages, an upper bound. Neighbours are counted within 1.32 times the cation's usual distance to its three nearest anions, and their means are over the cations. The mean bond length averages each kind of bond's median. The formation energy is from the elements' crystals and molecules, whose runs had their own cutoff and k-meshes, with no correction. The electrons' responses are plain r²SCAN's. ε∞ is from our DFT code, by perturbation theory on a 3×3×3 mesh, with the cells as VASP had relaxed them. The ions' part of κ is VASP's, with Born charges from a finite field at one k-point. The spectrum is VASP's, of independent electrons on a 3×3×3 mesh, with the empty bands raised by HSE06's shift. Tauc's line is fitted where α is 30,000 to 200,000 per cm, and no gap is given where it ends well below the cells' lowest transitions. The index is at 633 nm, from our DFT code's ε∞, with that spectrum's dispersion.", "check_against_measurements": {"summary": "Against measurements on dense films and bulk glasses of oxides and oxynitrides, this method's mean error, and its root-mean-square error in a change, were: density 1% low and 5% (45 cases); Young's modulus 18% low and 21% (29 cases); index 1% high and 3% (34 cases); dielectric constant κ 3% low and 37% (76 cases); Tauc gap 13% low and 23% (31 cases, and 1 with no value). Over amorphous materials of all sorts, they were 1% high and 2% for 50 bond lengths, and 1% high and 13% for 53 coordination numbers. No formation energy or thermal conductivity was compared. Those cases had ε∞ from VASP's finite field at one k-point, so the index and κ with our DFT code's ε∞ haven't been compared with measurements.", "properties": {"density": {"bar": "met", "least_change_taken_as_resolved": "12%"}, "Young's modulus": {"bar": "missed, with an error in a change of 21% (23% among films), against a bar of 11% and 64% for predicting no change", "least_change_taken_as_resolved": "26%"}, "refractive index": {"bar": "missed, with an error in a change of 4.1% among films, against a bar of 3.5% and 19% for predicting no change", "least_change_taken_as_resolved": "7%"}, "dielectric constant κ": {"bar": "missed, with an error in a change of 37% (45% among films), against a bar of 15% and 90% for predicting no change", "least_change_taken_as_resolved": "57%"}, "mean bond length": {"bar": "missed, with an error in a change of 2.7% among films, against a bar of 2% and 22% for predicting no change", "least_change_taken_as_resolved": "4%"}, "mean coordination number": {"bar": "missed, with an error in a change of 13% (15% among films), against a bar of 10% and 69% for predicting no change", "least_change_taken_as_resolved": "17%"}}}, "atoms_in_the_cell": {"Ga": 5, "In": 25, "Mg": 12, "O": 57}, "density_g_per_cm3": 5.84, "youngs_modulus_gpa": 122.75, "mean_coordination": 5.119, "mean_bond_length_angstrom": 2.09, "formation_energy_ev_per_atom": -2.073, "static_dielectric_constant": 12.706, "refractive_index": 2.054, "bulk_modulus_gpa": 111.55, "shear_modulus_gpa": 46.616, "electronic_dielectric_constant": 4.013, "hse06_gap_between_levels_at_gamma_ev": 2.512, "failures": [], "structure_from_the_learned_potential": {"cubic_cell_side_angstrom": 10.803, "positions_angstrom": {"Ga": [[8.533, 8.586, 9.624], [6.023, 8.154, 7.501], [9.037, 6.002, 0.597], [4.602, 2.311, 5.433], [6.795, 8.129, 4.393]], "In": [[3.932, 9.705, 6.114], [3.35, 7.592, 3.369], [8.908, 0.52, 8.125], [0.041, 3.177, 9.783], [10.43, 2.295, 3.374], [8.308, 5.365, 3.456], [2.538, 4.115, 4.386], [8.765, 3.465, 6.181], [8.574, 6.714, 6.571], [9.719, 9.882, 4.693], [5.868, 1.716, 8.142], [3.272, 5.118, 10.617], [3.326, 8.084, 9.692], [1.01, 1.191, 6.167], [5.782, 10.256, 10.312], [7.303, 1.977, 3.034], [0.707, 4.983, 1.979], [0.434, 8.233, 0.879], [0.555, 6.6, 5.192], [5.768, 4.829, 8.579], [10.075, 0.445, 0.366], [2.335, 0.571, 9.134], [5.875, 7.407, 1.094], [3.393, 6.334, 7.005], [0.508, 6.44, 8.878]], "Mg": [[6.096, 4.775, 5.574], [2.397, 2.412, 1.281], [4.953, 10.788, 2.814], [5.157, 4.462, 2.411], [0.776, 8.997, 7.045], [5.138, 2.133, 0.614], [2.895, 10.103, 1.026], [7.929, 3.032, 0.158], [7.783, 9.912, 1.986], [1.72, 9.882, 3.743], [6.716, 0.316, 5.525], [1.978, 3.738, 7.458]], "O": [[5.36, 3.386, 6.842], [8.02, 0.066, 3.959], [7.286, 8.788, 0.153], [0.321, 4.539, 8.258], [9.099, 1.659, 1.828], [10.472, 7.336, 7.151], [4.938, 0.735, 6.512], [1.911, 5.195, 6.077], [6.579, 3.295, 1.648], [2.724, 2.49, 5.765], [7.647, 4.913, 7.182], [1.229, 2.036, 8.172], [2.185, 10.419, 7.1], [1.104, 1.404, 0.081], [9.759, 9.922, 9.46], [7.513, 6.148, 1.597], [6.957, 10.739, 8.705], [4.452, 6.333, 2.189], [3.953, 3.656, 1.06], [8.577, 8.158, 4.937], [5.475, 6.374, 7.123], [1.981, 8.792, 2.17], [4.973, 6.376, 10.095], [1.518, 3.126, 2.892], [1.821, 6.785, 10.634], [9.233, 4.427, 10.587], [9.189, 1.846, 9.761], [10.51, 2.696, 5.474], [4.603, 4.017, 4.305], [7.7, 7.872, 8.135], [5.607, 1.322, 4.134], [3.641, 0.927, 1.652], [6.396, 0.49, 1.304], [10.276, 6.641, 1.861], [6.126, 9.113, 5.864], [10.223, 10.533, 6.679], [9.745, 4.139, 2.664], [4.363, 1.02, 9.663], [6.714, 6.3, 4.505], [7.519, 3.608, 4.469], [3.637, 9.832, 3.992], [2.093, 7.614, 8.022], [1.809, 5.987, 3.505], [7.768, 1.632, 6.755], [4.625, 9.003, 8.27], [9.605, 5.492, 5.169], [0.482, 0.481, 4.093], [6.253, 8.85, 2.81], [1.443, 4.086, 0.274], [9.8, 9.608, 1.615], [9.746, 7.253, 10.142], [0.735, 8.67, 4.964], [6.298, 3.132, 9.678], [1.896, 9.612, 10.217], [3.425, 4.735, 8.506], [4.444, 8.972, 0.489], [3.521, 7.669, 5.444]]}}, "structure_relaxed_by_dft": {"cubic_cell_side_angstrom": 10.794, "positions_angstrom": {"Ga": [[8.534, 8.58, 9.616], [6.014, 8.145, 7.497], [9.03, 6.0, 0.597], [4.598, 2.31, 5.43], [6.785, 8.123, 4.387]], "In": [[3.927, 9.694, 6.111], [3.35, 7.592, 3.364], [8.907, 0.526, 8.121], [0.037, 3.174, 9.764], [10.424, 2.297, 3.373], [8.303, 5.352, 3.45], [2.535, 4.119, 4.38], [8.778, 3.474, 6.199], [8.569, 6.713, 6.563], [9.713, 9.875, 4.681], [5.872, 1.713, 8.134], [3.265, 5.109, 10.603], [3.316, 8.073, 9.685], [1.006, 1.187, 6.162], [5.77, 10.241, 10.3], [7.302, 1.978, 3.038], [0.71, 4.983, 1.968], [0.431, 8.229, 0.873], [0.555, 6.599, 5.177], [5.767, 4.821, 8.572], [10.069, 0.449, 0.372], [2.331, 0.569, 9.126], [5.867, 7.397, 1.088], [3.387, 6.321, 6.993], [0.504, 6.417, 8.862]], "Mg": [[6.095, 4.767, 5.576], [2.397, 2.406, 1.281], [4.95, 10.779, 2.815], [5.147, 4.456, 2.407], [0.771, 8.991, 7.053], [5.142, 2.134, 0.609], [2.884, 10.096, 1.02], [7.921, 3.037, 0.161], [7.776, 9.903, 1.98], [1.72, 9.88, 3.743], [6.712, 0.319, 5.523], [1.965, 3.729, 7.438]], "O": [[5.356, 3.388, 6.847], [8.005, 0.057, 3.954], [7.282, 8.78, 0.16], [0.293, 4.521, 8.218], [9.092, 1.658, 1.827], [10.464, 7.332, 7.147], [4.936, 0.729, 6.515], [1.904, 5.191, 6.069], [6.574, 3.301, 1.651], [2.712, 2.489, 5.757], [7.649, 4.912, 7.198], [1.215, 2.03, 8.168], [2.184, 10.413, 7.097], [1.113, 1.392, 0.093], [9.764, 9.922, 9.458], [7.499, 6.145, 1.597], [6.963, 10.734, 8.708], [4.444, 6.321, 2.183], [3.95, 3.646, 1.056], [8.574, 8.158, 4.93], [5.47, 6.363, 7.114], [1.975, 8.79, 2.168], [4.976, 6.368, 10.08], [1.519, 3.127, 2.887], [1.824, 6.772, 10.632], [9.231, 4.427, 10.564], [9.18, 1.847, 9.756], [10.515, 2.705, 5.469], [4.602, 4.017, 4.305], [7.698, 7.866, 8.128], [5.604, 1.323, 4.13], [3.643, 0.924, 1.649], [6.393, 0.498, 1.297], [10.264, 6.644, 1.874], [6.116, 9.11, 5.862], [10.211, 10.528, 6.671], [9.741, 4.13, 2.648], [4.359, 1.025, 9.652], [6.714, 6.288, 4.509], [7.526, 3.599, 4.478], [3.637, 9.834, 3.992], [2.092, 7.604, 8.014], [1.815, 5.986, 3.491], [7.767, 1.636, 6.751], [4.623, 9.006, 8.286], [9.598, 5.487, 5.159], [0.478, 0.485, 4.088], [6.232, 8.844, 2.802], [1.437, 4.079, 0.262], [9.788, 9.603, 1.623], [9.758, 7.253, 10.138], [0.741, 8.669, 4.965], [6.295, 3.122, 9.681], [1.883, 9.598, 10.204], [3.41, 4.72, 8.498], [4.433, 8.959, 0.492], [3.522, 7.658, 5.438]]}}, "run_times": ["r²SCAN response to a field in our DFT code, 4 runs (99 to 101 atoms): 26 to 34 s each on one H100."]}